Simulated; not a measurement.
{"step": "HI* + O* → OH* + I*", "face": "CoAl(110)", "about": "Part of a network of reactions for the thermal atomic layer deposition of CoAl on itself. The slab was cut from the crystal at rev-vdW-DF2's lattice (a = 2.839 Å), and is 6.2 Å thick, with its lowest 50% of atoms held and Al and Co outermost. It's the face that NiAl and RhAl have lowest in rev-vdW-DF2, and its surface energy is 5% above that of CoAl's own lowest, (210), at the middle of the film's range of chemical potentials. In rev-vdW-DF2's tests of this slab with Cl, CO and an adatom, a finer k-mesh than the energies' moved an energy of adsorption by up to 0.02 eV (0.8%), a wider cell (where the site was the same) by 0.006 eV (0.3%), and more held layers by 0.04 eV (1.9%), where the percentages are of those energies' mean size. The clean slab has no moment in rev-vdW-DF2, but r²SCAN+rVV10 has a magnetic state that is 41 meV an atom lower, which isn't used.", "method": "Plane-wave PAW DFT in our DFT code. rev-vdW-DF2 made the structures and vibrations, from starts that learned potentials proposed, and r²SCAN+rVV10, optB88-vdW and RPBE are single points on those structures. optB88-vdW is close kin to rev-vdW-DF2, so their agreement shows little, and RPBE has no dispersion, so it binds large fragments too weakly. A star marks what is adsorbed. Each fragment is alone in its cell on a clean face, where a film that grows is crowded and rough. Energies are electronic, with no zero-point energy unless they say so. The slab is Al32Co32, with its lowest 32 atoms held, in a cell of 0.91 nm² by 22.5 Å, with a dipole correction. Its k-mesh is 2×2 shifted for structures and 3×3 shifted for energies, which are extrapolated from a Gaussian smearing of 0.2 eV. Each energy had a search for lower electronic states. rev-vdW-DF2's also tested for a magnet, and the other methods have spin only where it found one. Wavenumbers are with the slab held still, so by the reduced mass the stretch of a bond to one of its atoms is too low, by up to about half where that atom is much the lighter. Reactants and products are each at their lowest found, and apart, from runs that aren't among those timed here. Atoms count as bonded within 1.22 times the sum of their covalent radii plus 0.1 Å, and hollows of different stacking aren't told apart.", "search": "The learned potential PET-MAD began 36 scans and 80 guesses with the bonds half made, and refined the lowest, which it also tried at 24 other places. DFT tried 1 of the lowest paths, and a lower one may exist. Moves between sites and conformers are taken to be faster than the step. One calculator jumped between all these structures, which is the likely cause of any warning on its trajectory's energy.", "known_errors": ["Against 15 barriers of small molecules on Ru, Rh, Ir and NiAl, derived from measurements (three are those of functionals that match molecular beams, one of them RPBE), the mean absolute error was 0.41 eV (46% of the mean size) in rev-vdW-DF2, 0.50 (55%) in r²SCAN+rVV10, 0.35 (39%) in optB88-vdW and 0.16 (18%) in RPBE. On average rev-vdW-DF2 put the 7 from the gas 0.56 eV (77%) too low, the 5 splittings on the surface 0.29 eV (31%) too low and the 3 recombinations 0.28 eV (22%) too high. In rev-vdW-DF2, 29 differences between them of over 0.2 eV (0.87 on average) were 58% off, and 86% had the right sign. So rev-vdW-DF2 missed our pass mark (0.2 eV and 25%, with differences under 50% off and 85% right in sign). RPBE met it. Trends between faces are barely tested. No measured case had a halogen, a precursor or a large ligand, or was on Mo or a silicide.", "A random 162 steps were searched again on PET-MAD alone, about three times as hard and from another seed. In rev-vdW-DF2 its top was over 0.1 eV lower (about 14% of a typical barrier) in 24, and that much higher in 11. Only 10 of the lower ones were converged saddles that lead to the products, and those were at most 0.5 eV lower.", "As a test of the program alone, VASP made r²SCAN+rVV10 single points on the same structures for 1099 steps of smaller fragments without spin. Its barriers differed from our DFT code's by a mean 0.004 eV (0.6% of their mean size), and by at most 0.03."], "outcome": "In DFT a rough band between a minimum of the reactants and one of the products showed no saddle above both, so the top is the highest minimum on it.", "top_above_the_reactants_eV": {"rev-vdW-DF2": 0.09, "r²SCAN+rVV10": 0.08, "optB88-vdW": 0.09, "RPBE": 0.14, "range": "0.06 eV, of values near zero (0.01 eV without RPBE)"}, "reaction_energy_eV": {"rev-vdW-DF2": -1.61, "r²SCAN+rVV10": -1.87, "optB88-vdW": -1.51, "RPBE": -1.51, "range": "0.36 eV, 22% of their mean size (0.36 eV without RPBE)", "signs": "agree"}, "rates": {"about": "By transition-state theory, at kT/h over the highest in free energy of the top and the two sides, with no tunnelling, diffusion or count of equivalent paths. Where two fragments meet, a constant is per site, and is to be multiplied by both coverages. The adsorbate's atoms vibrate harmonically on a rigid slab, with imaginary modes and those under 50 cm⁻¹ raised to that, which understates the entropy of what is loosely bound.", "°C": [200, 300, 400], "forward": {"rev-vdW-DF2_zero_point_change_to_the_top_eV": 0.0, "rev-vdW-DF2_prefactor_over_the_top_at_300_°C_per_s": "2.6e+13", "log10_rate_constant_per_s": {"rev-vdW-DF2": [12.4, 12.6, 12.8], "r²SCAN+rVV10": [12.5, 12.7, 12.9], "optB88-vdW": [12.4, 12.7, 12.9], "RPBE": [11.8, 12.2, 12.4], "range": [0.7, 0.5, 0.5], "range_without_RPBE": [0.1, 0.1, 0.1]}}, "backward": {"rev-vdW-DF2_zero_point_change_to_the_top_eV": -0.13, "rev-vdW-DF2_prefactor_over_the_top_at_300_°C_per_s": "6.4e+13", "log10_rate_constant_per_s": {"rev-vdW-DF2": [-3.0, 0.0, 2.1], "r²SCAN+rVV10": [-5.8, -2.3, 0.2], "optB88-vdW": [-2.0, 0.9, 2.9], "RPBE": [-2.5, 0.4, 2.5], "range": [3.8, 3.2, 2.7], "range_without_RPBE": [3.8, 3.2, 2.7]}}}, "in_rev-vdW-DF2": {"apart": {"HI*": "I to 1 Co", "O*": "O to 2 Al and 1 Co", "I*": "I to 2 Al and 2 Co", "OH*": "O to 1 Al and 2 Co"}, "along_the_path": {"before": {"eV_against_the_top_on_the_structures_mesh": 0.0, "parting_I1–H2_Å": 1.67, "forming_H2–O3_Å": 3.02, "bonded": "I to 1 Co; O to 2 Al and 1 Co"}, "top": {"eV_against_the_top_on_the_structures_mesh": 0.0, "parting_I1–H2_Å": 1.67, "forming_H2–O3_Å": 3.02, "bonded": "I to 1 Co; O to 2 Al and 1 Co"}, "after": {"eV_against_the_top_on_the_structures_mesh": -1.56, "parting_I1–H2_Å": 3.53, "forming_H2–O3_Å": 0.98, "bonded": "I to 2 Al and 2 Co; O to 2 Al and 1 Co"}}, "at_the_top": {"bonds_to_the_slab_Å": {"I1–Co(s)": [2.59], "O3–Al(s)": [1.84, 1.84], "O3–Co(s)": [1.91]}, "own_bonds_Å": {"I1–H2": 1.67}, "bader_charge_e": -1.42, "bader_charges_e": {"I1": 0.14, "H2": -0.07, "O3": -1.5}, "work_function_eV": {"clean": 5.0, "with_it": 4.49}, "d_band_centre_of_the_bonded_atoms_when_clean_eV": -0.72, "largest_move_of_a_slab_atom_Å": 0.18, "wavenumbers_cm-1": "17 50 65 89 369 451 453 473 1944", "structure_Å": "I1 0.00 0.00 2.49; H2 -0.12 1.54 3.13; O3 -2.25 1.79 1.00; Co(s) 0.02 0.18 -0.09; Al(s) -0.90 2.56 0.03; Al(s) -2.55 0.26 0.03; Co(s) -3.45 2.64 -0.21"}}, "run_times": ["a search for a fragment's poses with the learned potential PET-MAD (66 atoms): 158 s on 16 vCPUs (AMD EPYC).", "a search for a step's saddles with the learned potential PET-MAD (67 atoms): 1,899 s on 16 vCPUs (AMD EPYC).", "rev-vdW-DF2 search for a saddle and its ends in our DFT code, with the learned potential PET-MAD choosing the steps (67 atoms): 1,215 s on 16 vCPUs (AMD EPYC).", "rev-vdW-DF2 relaxation of a slab in our DFT code (64 atoms): 17 s on 16 vCPUs (AMD EPYC).", "rev-vdW-DF2 single point on a slab in our DFT code, with a search for lower electronic states, 3 runs (64 to 67 atoms): 11 to 511 s each on 16 vCPUs (AMD EPYC).", "r²SCAN+rVV10 single point on a slab in our DFT code, with a search for lower electronic states, 2 runs (64 to 67 atoms): 62 to 92 s each on 16 vCPUs (AMD EPYC).", "optB88-vdW single point on a slab in our DFT code, with a search for lower electronic states, 2 runs (64 to 67 atoms): 23 to 48 s each on 16 vCPUs (AMD EPYC).", "RPBE single point on a slab in our DFT code, with a search for lower electronic states, 2 runs (64 to 67 atoms): 15 to 31 s each on 16 vCPUs (AMD EPYC).", "rev-vdW-DF2 force constants of an adsorbate by finite differences in our DFT code (67 atoms): 158 s on 16 vCPUs (AMD EPYC)."]}